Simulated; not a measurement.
{"formula": "Ba2CdAsP", "space_group": "Cmc2_1", "property": "effective masses", "method": {"name": "r²SCAN+rVV10 without spin–orbit coupling or phonons, as the bare bands' conductivity masses, averaged over each edge's carriers at 300 K", "program": "The DFT code and BoltzTraP2 26.3.1", "known_error": "In our tests against HSE06 with spin–orbit coupling, r²SCAN's mean masses were 8% off for the electrons of 12 semiconductors and 13% off for the holes of nine, which were mostly too light."}, "notes": ["A carrier's mass is the harmonic mean over directions.", "The distance to the next band is the least at one k-point, among the states within 0.1 eV of the edge."], "caution": "The crystal's structure or ground state is in some doubt; see the notes after the results.", "structure": {"cell": {"a": 4.548, "b": 17.316, "c": 7.923}, "sites": [["Ba", "4a", 0, 0.0387, 0], ["Ba", "4a", 0, 0.2004, 0.3258], ["Cd", "4a", 0, 0.4066, 0.1445], ["As", "4a", 0, 0.1724, 0.726], ["P", "4a", 0, 0.4432, 0.8017]], "relaxed_in": "r²SCAN+rVV10", "starting_structure": "a calculated one from the Open Quantum Materials Database"}, "values": {"electron_mass_mₑ": 0.23, "electron_masses_by_direction_mₑ": {"along b": 0.2, "along c": 0.22, "along a": 0.29}, "electron_density_of_states_mass_mₑ": 0.21, "effective_density_of_conduction_states_at_300_K_per_cm3": 2.5e+18, "conduction_bottom_at": "Γ", "distance_to_the_next_conduction_band_eV": 0.62, "hole_mass_mₑ": 0.51, "hole_masses_by_direction_mₑ": {"along a": 0.27, "along b": 0.71, "along c": 1.3}, "hole_density_of_states_mass_mₑ": 0.56, "effective_density_of_valence_states_at_300_K_per_cm3": 1.1e+19, "valence_top_at": "Γ", "distance_to_the_next_valence_band_eV": 0.11}, "ground_state": {"method": "r²SCAN+rVV10", "program": "dft", "energy_above_hull_meV_per_atom": 6, "magnetic_order": "none"}, "notes_on_the_results": {"notes": ["The remaining notes are on the crystal's structure and ground state.", "At its size, the gap in r²SCAN+rVV10 is typically 20 to 40% too narrow, by our tests, and can be under half the real one."]}, "run_times": {"this_property": ["r²SCAN+rVV10 single point with band energies, 6 runs (10 atoms, 80 k-points): from 16 s (bands at 40 k-points) to 45 s (bands at 320 k-points) on 16 vCPUs (Intel Xeon), summing to 2.8 min.", "BoltzTraP2, band interpolation and Boltzmann transport (10 atoms, 6 bands, 346 irreducible k-points): 13 s on 4 vCPUs (AMD EPYC).", "Together these used 45 vCPU-minutes."]}}